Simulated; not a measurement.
{"formula": "Cs2MnP2Se6", "space_group": "P2_1/c", "property": "altermagnetism and spin splitting", "method": {"name": "r²SCAN+rVV10", "program": "dft", "known_error": "Its classing of a given order agreed with a second analysis for all 137 antiferromagnets in our tests, so it is as sure as the calculated order and structure."}, "notes": ["The remaining notes are on the crystal's structure and ground state.", "Without a U, the gap in r²SCAN+rVV10 of a compound with moments on an open d shell can be several times too narrow.", "r²SCAN+rVV10 can choose the wrong magnetic order, or give one to a crystal that really has none."], "values": {"is_altermagnet": false, "largest_spin_moment_within_a_sphere_μB": 4.42, "best_other_order_less_best_altermagnet_meV_per_magnetic_atom": -6.2}, "structure": {"cell": {"a": 6.405, "b": 12.955, "c": 9.927, "beta": 127.21}, "sites": [["Cs", "4e", 0.2776, 0.1707, 0.5237], ["Mn", "2a", 0, 0, 0], ["P", "4e", 0.3359, 0.5396, 0.3806], ["Se", "4e", 0.0197, 0.0742, 0.752], ["Se", "4e", 0.2259, 0.6692, 0.4668], ["Se", "4e", 0.4941, 0.08, 0.2465]], "relaxed_in": "r²SCAN+rVV10", "starting_structure": "a calculated one from the Materials Project"}, "ground_state": {"method": "r²SCAN+rVV10", "program": "dft", "energy_above_hull_meV_per_atom": 0, "magnetic_order": "antiferromagnetic"}, "notes_on_the_results": {"notes": ["In the calculated order, spins are opposed in all of the Mn–Mn pairs at 6.40 Å and in all at 7.92 Å. The real crystal's pattern can be another.", "It isn't an altermagnet, since a translation takes one spin's atoms to the other's, which makes the two spins' bands the same at every k-point. Of the orders that were searched, the best altermagnet lies 6.2 meV per Mn higher. That compares the best order of each sort on the structure and k-points of the search's rougher runs, and so leaves out what each gains by relaxing."]}}